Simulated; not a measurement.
{"formula": "C15H22O3", "space_group": "P1", "property": "Bader charges", "method": {"name": "r²SCAN+rVV10, with Bader's analysis of the density", "program": "our DFT code", "known_error": "In our tests on over 100 crystals, our DFT code's and VASP's mean charges of an element differed by 0.01 e in the median, and by about 0.3 e at most, in perchlorates, where our DFT code's match a calculation with all the electrons."}, "notes": ["Sites are numbered by element in the order of the structure's list, and are given only where an element's atoms differ by 0.05 e or more.", "A Bader charge is not an oxidation state: in a salt it's usually smaller, and in an alloy it also counts how the atoms share the space.", "Our own script averages the atoms' charges, and gives any maximum of the density on a bond between two like atoms of a non-metal or metalloid to those atoms.", "The remaining notes are on the crystal's structure and ground state.", "In a crystal of molecules, the gap in r²SCAN+rVV10 was typically 35 to 45% narrower than by G₀W₀ in our tests."], "structure": {"cell": {"a": 6.005, "b": 6.628, "c": 8.562, "alpha": 105.57, "beta": 90.78, "gamma": 90.38}, "sites": [["C", "1a", 0, 0, 0], ["C", "1a", 0.0178, 0.6292, 0.3758], ["C", "1a", 0.06, 0.337, 0.5766], ["C", "1a", 0.1662, 0.4672, 0.7333], ["C", "1a", 0.1951, 0.4644, 0.343], ["C", "1a", 0.2165, 0.3215, 0.4379], ["C", "1a", 0.3421, 0.4517, 0.2149], ["C", "1a", 0.3869, 0.1718, 0.4095], ["C", "1a", 0.431, 0.0256, 0.5136], ["C", "1a", 0.5042, 0.2984, 0.1814], ["C", "1a", 0.5262, 0.1625, 0.2791], ["C", "1a", 0.6083, 0.8713, 0.9265], ["C", "1a", 0.672, 0.2513, 0.0484], ["C", "1a", 0.7152, 0.0154, 0.2216], ["C", "1a", 0.7569, 0.0306, 0.0471], ["H", "1a", 0.0248, 0.0169, 0.8776], ["H", "1a", 0.016, 0.7166, 0.5037], ["H", "1a", 0.0205, 0.1818, 0.591], ["H", "1a", 0.046, 0.7409, 0.3051], ["H", "1a", 0.057, 0.8454, 0.0038], ["H", "1a", 0.1054, 0.1158, 0.0838], ["H", "1a", 0.1147, 0.5081, 0.9645], ["H", "1a", 0.198, 0.6278, 0.7256], ["H", "1a", 0.3065, 0.0334, 0.6064], ["H", "1a", 0.3276, 0.4019, 0.7535], ["H", "1a", 0.4517, 0.5955, 0.0565], ["H", "1a", 0.4388, 0.8629, 0.4403], ["H", "1a", 0.4334, 0.9107, 0.951], ["H", "1a", 0.5928, 0.0626, 0.5758], ["H", "1a", 0.6041, 0.2563, 0.93], ["H", "1a", 0.6429, 0.8807, 0.803], ["H", "1a", 0.6799, 0.8548, 0.2251], ["H", "1a", 0.7796, 0.6044, 0.9029], ["H", "1a", 0.8102, 0.3644, 0.0753], ["H", "1a", 0.8646, 0.0669, 0.2975], ["H", "1a", 0.8507, 0.5613, 0.3453], ["H", "1a", 0.9014, 0.406, 0.5551], ["O", "1a", 0.023, 0.468, 0.8651], ["O", "1a", 0.316, 0.5881, 0.1206], ["O", "1a", 0.6307, 0.6612, 0.9353]], "relaxed_in": "r²SCAN+rVV10", "starting_structure": "a measured one from the Crystallography Open Database"}, "values": {"mean_charges_e": {"C": 0.09, "H": 0.1, "O": -1.21}, "charges_of_unlike_sites_e": {"C1": -0.03, "C2": -0.02, "C3": 0.03, "C4": 0.51, "C5": 0.0, "C6": -0.03, "C7": 0.47, "C8": -0.01, "C9": -0.02, "C10": -0.03, "C11": -0.04, "C12": 0.5, "C13": 0.0, "C14": 0.0, "C15": 0.07, "H1": -0.01, "H2": 0.01, "H3": 0.01, "H4": 0.05, "H5": 0.01, "H6": 0.03, "H7": 0.62, "H8": 0.0, "H9": 0.01, "H10": 0.03, "H11": 0.65, "H12": 0.03, "H13": 0.03, "H14": 0.01, "H15": 0.01, "H16": 0.0, "H17": 0.02, "H18": 0.64, "H19": 0.03, "H20": 0.02, "H21": 0.02, "H22": 0.02}, "mean_basin_volumes_Å3": {"C": 8.8, "H": 6.2, "O": 15.3}}, "ground_state": {"method": "r²SCAN+rVV10", "program": "our DFT code", "energy_above_hull_meV_per_atom": 113, "magnetic_order": "none"}, "notes_on_the_results": {"notes": ["The basins leave out 4% of the cell, where the density is under 0.001 electrons per bohr³.", "The remaining notes are on the crystal's structure and ground state.", "Its volume ends 5% smaller than in the measured structure from which it began. The calculation leaves out thermal and zero-point expansion."]}, "run_times": {"this_property": ["Our DFT code, r²SCAN+rVV10 single point with Bader charges (40 atoms, 120 k-points): 39 s on 16 vCPUs (Intel Xeon)."]}}